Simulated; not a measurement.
{"formula": "ZrCd3", "space_group": "Pm-3m", "property": "Bader charges", "method": {"name": "r²SCAN, with Bader's analysis of the density", "program": "our DFT code", "known_error": "In our tests on over 100 crystals, our DFT code's and VASP's mean charges of an element differed by 0.01 e in the median, and by about 0.3 e at most, in perchlorates, where our DFT code's match a calculation with all the electrons."}, "notes": ["A Bader charge is not an oxidation state: in a salt it's usually smaller, and in an alloy it also counts how the atoms share the space.", "Our own script averages the atoms' charges, and gives any maximum of the density on a bond between two like atoms of a non-metal or metalloid to those atoms.", "Electrons between the atoms, as in an electride, count as an atom's unless the density has a maximum there."], "caution": "The crystal's structure or ground state is in some doubt; see the notes after the results.", "structure": {"cell": {"a": 4.388}, "sites": [["Zr", "1a", 0, 0, 0], ["Cd", "3c", 0, 0.5, 0.5]], "relaxed_in": "r²SCAN", "starting_structure": "a measured one from the Crystallography Open Database"}, "values": {"mean_charges_e": {"Zr": 1.28, "Cd": -0.43}, "mean_basin_volumes_Å3": {"Zr": 17.3, "Cd": 22.4}}, "ground_state": {"method": "r²SCAN", "program": "our DFT code", "energy_above_hull_meV_per_atom": 0, "magnetic_order": "antiferromagnetic", "kind_of_order_is_decided_in_this_method": false}, "notes_on_the_results": {"notes": ["The remaining notes are on the crystal's structure and ground state.", "The crystal's relaxation began in space group P4/mmm with 4 atoms in the primitive cell, and ended within 0.03 Å of the higher symmetry of space group Pm-3m.", "The magnetic order is undecided, since the lowest states are too close to rank with confidence. Only some starts reach its moments, and DFT often gives such a metal moments that the real one lacks, so this one's may not be real."]}, "run_times": {"this_property": ["Our DFT code, r²SCAN single point with Bader charges (8 atoms, 11×11×11 k-mesh, spin-polarised): 23 s on 16 vCPUs (AMD EPYC)."]}}